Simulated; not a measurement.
{"formula": "Ti6NbBi", "space_group": "Amm2", "property": "magnetic moments under pressure", "method": {"name": "r²SCAN, from cells of slightly less and more volume with the shape and atoms relaxed, at 0 K", "program": "dft", "known_error": "In our tests of r²SCAN on three strongly magnetic metals, the net moment's fall with pressure was within 12% of the measured one in two of them, but three times too small in YFe₂, and in 29 crystals whose d ln m/d ln V was 1 or more, another meta-GGA found no magnetic order in half, and typically differed by a factor of two in the rest."}, "notes": ["The values leave out spin–orbit coupling.", "The remaining notes are on the crystal's structure and ground state.", "r²SCAN can give a metal moments that are too large, or that the real one lacks, and can choose the wrong order."], "caution": "Some of these results are doubtful; see the notes after them.", "values": {"log_moment_slope_with_log_volume": 3.23, "hydrostatic_bulk_modulus_GPa": 106}, "structure": {"cell": {"a": 4.577, "b": 6.741, "c": 9.45}, "sites": [["Ti", "2a", 0, 0, 0], ["Ti", "2b", 0.5, 0, 0.2309], ["Ti", "4d", 0, 0.2213, 0.2451], ["Ti", "4e", 0.5, 0.2398, 0.4882], ["Nb", "2a", 0, 0, 0.4909], ["Bi", "2b", 0.5, 0, 0.7426]], "relaxed_in": "r²SCAN", "starting_structure": "a calculated one from the Alexandria database"}, "ground_state": {"method": "r²SCAN", "program": "dft", "energy_above_hull_meV_per_atom": 38, "magnetic_order": "antiferromagnetic"}, "notes_on_the_results": {"notes": ["With 2% less and more volume (steps of 0.02 in ln V), and the shape and atoms relaxed, in the same magnetic order, the pressure changes by +2.23 and −2.00 GPa, which is a bulk modulus of 106 GPa. Each 1% of volume changes a by 0.55%, b by 0.10% and c by 0.34%.", "The integral of the spin density's size, which is 0.63 μB per atom, changes by −6.31% when squeezed and by +6.62% when stretched, so d ln m/d ln V is 3.23.", "Its elastic constants didn't settle whether the structure is mechanically stable, and these results are for it with its symmetry kept."]}, "run_times": {"this_property": ["r²SCAN relaxation in a fixed cell, 8 runs (16 atoms, 320 k-points, spin-polarised): from 43 s (3 steps) to 2.6 min (4 steps) on 16 vCPUs, summing to 13 min."]}}